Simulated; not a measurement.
{"formula": "Ca3Mg12Rh4", "space_group": "P6_3/mmc", "property": "electric field gradients and quadrupole couplings", "method": {"name": "r²SCAN", "program": "dft", "known_error": "In our tests on 74 crystals, 83 quadrupole couplings of various elements lay typically 10% from the measured ones, and within 25% four times in five, though small ones can be far off."}, "notes": ["The gradients are for atoms at rest. Vzz is the tensor's principal value of largest size. A coupling is the size of eQVzz/h, for the isotope's tabulated quadrupole moment Q (Stone, IAEA, INDC(NDS)-0833, 2021). A site's number counts its element's sites in the structure's order."], "caution": "Some of these results are doubtful; see the notes after them.", "values": {"sites": {"Ca": {"Vzz_1e21_V_per_m2": 2.22, "asymmetry": 0.08, "isotope": "43Ca", "quadrupole_coupling_size_MHz": 2.19, "highest_NQR_line_MHz": 0.468}, "Mg1": {"Vzz_1e21_V_per_m2": -3.02, "asymmetry": 0.0, "Vzz_axis": "along c (towards a neighbouring Rh)", "isotope": "25Mg", "quadrupole_coupling_size_MHz": 14.5, "highest_NQR_line_MHz": 4.35}, "Mg2": {"Vzz_1e21_V_per_m2": 1.68, "asymmetry": 0.0, "Vzz_axis": "along c", "isotope": "25Mg", "quadrupole_coupling_size_MHz": 8.09, "highest_NQR_line_MHz": 2.43}, "Mg3": {"Vzz_1e21_V_per_m2": -2.19, "asymmetry": 0.02, "Vzz_axis": "along c", "isotope": "25Mg", "quadrupole_coupling_size_MHz": 10.5, "highest_NQR_line_MHz": 3.16}, "Mg4": {"Vzz_1e21_V_per_m2": 1.69, "asymmetry": 0.42, "Vzz_axis": "along c", "isotope": "25Mg", "quadrupole_coupling_size_MHz": 8.16, "highest_NQR_line_MHz": 2.37}, "Rh1": {"Vzz_1e21_V_per_m2": 2.38, "asymmetry": 0.0}, "Rh2": {"Vzz_1e21_V_per_m2": -1.12, "asymmetry": 0.43}}}, "structure": {"cell": {"a": 9.505, "c": 10.087}, "sites": [["Ca", "6h", 0.1985, 0.397, 0.25], ["Mg", "2b", 0, 0, 0.25], ["Mg", "4f", "1/3", "2/3", 0.0001], ["Mg", "6h", 0.5552, 0.1104, 0.25], ["Mg", "12k", 0.1595, 0.319, 0.5694], ["Rh", "2a", 0, 0, 0], ["Rh", "6g", 0.5, 0, 0]], "relaxed_in": "r²SCAN", "starting_structure": "a guess, made by putting other elements into another crystal's structure, and relaxing or resizing it with learned potentials"}, "ground_state": {"method": "r²SCAN", "program": "dft", "energy_above_hull_meV_per_atom": 8, "magnetic_order": "none"}, "notes_on_the_results": {"notes": ["At Ca, Rh1 and Rh2, a coarser mesh of k-points may change the gradient by up to a quarter, or by 0.04 × 10²¹ V/m² where it is small."]}, "run_times": {"this_property": ["r²SCAN single point with electric field gradients, 2 runs (38 atoms): 39 s (100 k-points) and 48 s (180 k-points) on 16 vCPUs (Intel Xeon)."]}}